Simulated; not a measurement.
{"formula": "Pb4(BO3)2(SO4)", "space_group": "P2_1/c", "property": "relaxed structure and ground state", "method": {"name": "PBE0", "program": "dft", "in_general": "The crystal is relaxed with density functional theory in a plane-wave PAW code, using PBE0, a hybrid functional with a quarter of exact exchange, with spin. DFT starts from a learned potential's guess (PET-MAD or PET-OMat) where that lies near the starting structure, and from the starting structure too where the guess goes far. A few collinear magnetic orders are tried wherever a moment survives, and the relaxation keeps the starting symmetry unless such an order lowers it. All this is at 0 K, for perfectly ordered crystals, without zero-point energy, spin–orbit coupling, a Hubbard U or long-range dispersion forces. Here r²SCAN relaxes each crystal first and searches its magnetic orders. PBE0 then relaxes it again on a coarser k-mesh, and its energy is corrected to the usual mesh by the change that r²SCAN shows between the two. In HSE06, where we tested it, that leaves an error of about 2 meV per atom in an insulator, and up to 20 in a metal. Where both functionals give a crystal no moments and a gap of over 0.15 eV, and r²SCAN shows that the coarser mesh displaces its structure, that is corrected in the same way.", "caveats": ["Here k is in the reciprocal axes of the conventional cell. PBE0 is meant for wide gaps. In our tests, those that it put under 5 eV were 0.5 eV too wide on average, though ZnO's and AgCl's were a little too narrow.", "Spin–orbit coupling, which is left out, may narrow this gap. In our tests on 186 insulators with lead, pooled over methods from PBE and r²SCAN to hybrids and G₀W₀, it took 0.3 eV off the gap in the median, and up to 1.4."]}, "structure": {"cell": {"a": 7.031, "b": 16.054, "c": 9.626, "beta": 109.32}, "sites": [["Pb", "4e", 0.0051, 0.1874, 0.4235], ["Pb", "4e", 0.1385, 0.0621, 0.7889], ["Pb", "4e", 0.3485, 0.0655, 0.2041], ["Pb", "4e", 0.4606, 0.6688, 0.9164], ["B", "4e", 0.2087, 0.2443, 0.2292], ["B", "4e", 0.2683, 0.5021, 1.0002], ["S", "4e", 0.2888, 0.6305, 0.5105], ["O", "4e", 0.069, 0.2024, 0.7519], ["O", "4e", 0.0962, 0.5942, 0.5079], ["O", "4e", 0.1824, 0.5115, 0.8495], ["O", "4e", 0.2323, 0.0682, 0.5703], ["O", "4e", 0.2579, 0.2457, 0.1037], ["O", "4e", 0.2849, 0.1816, 0.3326], ["O", "4e", 0.292, 0.7214, 0.5414], ["O", "4e", 0.3194, 0.6173, 0.3679], ["O", "4e", 0.394, 0.5641, 0.0773], ["O", "4e", 0.4554, 0.5918, 0.6314]], "relaxed_in": "PBE0", "starting_structure": "a measured one from the Crystallography Open Database", "before_relaxation": {"space_group": "P2_1/c", "cell": {"a": 6.936, "b": 15.878, "c": 9.605, "beta": 110.77}, "sites": [["Pb", "4e", 0.0065, 0.1779, 0.4249], ["Pb", "4e", 0.1447, 0.0603, 0.7964], ["Pb", "4e", 0.3497, 0.0714, 0.2047], ["Pb", "4e", 0.4379, 0.6756, 0.9053], ["B", "4e", 0.2041, 0.2479, 0.2257], ["B", "4e", 0.263, 0.5039, 0.9989], ["S", "4e", 0.2847, 0.6338, 0.512], ["O", "4e", 0.0576, 0.1973, 0.7388], ["O", "4e", 0.0853, 0.5986, 0.4966], ["O", "4e", 0.1791, 0.5066, 0.8438], ["O", "4e", 0.2309, 0.0648, 0.5754], ["O", "4e", 0.2607, 0.2471, 0.1042], ["O", "4e", 0.2796, 0.1848, 0.3329], ["O", "4e", 0.2956, 0.7232, 0.5596], ["O", "4e", 0.3177, 0.631, 0.369], ["O", "4e", 0.3844, 0.5701, 0.0724], ["O", "4e", 0.4489, 0.589, 0.6284]]}}, "values": {"volume_Å3_per_atom": 15.08, "density_g_per_cm3": 6.75, "formation_energy_eV_per_atom": -1.696, "band_gap_eV": 4.94, "least_direct_gap_eV": 5.06, "magnetic_order": "none"}, "measured": ["Measured at 294 K: a = 6.936 Å, b = 15.878 Å, c = 9.605 Å and β = 110.77° (Ruan et al., Journal of Solid State Chemistry, 2018; COD 1561146). The relaxed volume is 3.7% larger. In the measured cell, the relaxed fractional coordinates put every atom within 0.22 Å of its measured place."], "notes_on_the_results": {"notes": ["Relaxed Pb₄(BO₃)₂(SO₄): space group P2_1/c, 68 atoms in the primitive cell, 15.08 Å³ per atom, 6.75 g/cm³", "Neighbours: Pb1 has 5 O at 2.30 to 2.66 Å [1 more O at 3.05 Å]. Pb2 has 5 O (3 at 2.31 to 2.41 and 2 at 2.74 to 2.99 Å) [1 more O at 3.14 Å]. Pb3 has 5 O (3 at 2.28 to 2.44 and 2 at 2.77 to 2.79 Å) [1 more O at 3.05 Å]. Pb4 has 6 O (5 at 2.43 to 2.67 and 1 at 3.00 Å) [1 more O at 3.13 Å]. B1 and B2 have 3 O at 1.36 to 1.39 Å. S has 4 O (2 at 1.47 and 2 at 1.49 Å). O1, O3, O5 and O9 have 1 B at 1.36 to 1.38 Å and 2 Pb at 2.28 to 2.56 Å. O2 and O8 have 1 S at 1.47 Å and 1 Pb at 2.77 to 2.99 Å (S–O–Pb 132 to 140°). O4 and O6 have 1 B at 1.38 to 1.39 Å and 3 Pb at 2.36 to 2.67 Å. O7 has 1 S at 1.49 Å and 2 Pb at 2.63 and 2.66 Å. O10 has 1 S at 1.49 Å and 3 Pb (1 at 2.74, 1 at 2.79 and 1 at 3.00 Å). The shortest Pb–B distance is 2.86 Å and Pb–Pb 3.57 Å.", "Formation energy: −1.696 eV per atom, from fcc Pb (space group Fm-3m), α-rhombohedral B (space group R-3m), orthorhombic S₈ (space group Fddd) and O₂ molecules.", "Magnetism: no moments.", "r²SCAN had relaxed the crystal to 14.73 Å³ per atom.", "Band gap (PBE0): 4.94 eV, indirect, from the zone-boundary point k = (0, 0.5, 0.5) to Γ. The least direct gap is 5.06 eV, at Γ. Spin–orbit coupling, which is left out, may narrow this gap. In our tests on 186 insulators with lead, pooled over methods from PBE and r²SCAN to hybrids and G₀W₀, it took 0.3 eV off the gap in the median, and up to 1.4. On this structure r²SCAN's gap is 3.50 eV, and its least direct gap is 3.56 eV. Here k is in the reciprocal axes of the conventional cell. PBE0 is meant for wide gaps. In our tests, those that it put under 5 eV were 0.5 eV too wide on average, though ZnO's and AgCl's were a little too narrow."]}, "run_times": {"this_calculation": ["The learned potential PET-MAD, first guess at the structure, which DFT may not use (68 atoms): 17 s on 4 vCPUs (Intel Xeon).", "r²SCAN single point, 2 runs (68 atoms): 42 s (12 k-points, spin-polarised) and 51 s (40 k-points) on 16 vCPUs.", "r²SCAN single point (68 atoms, 6 k-points): 23 s on 4 vCPUs (AMD EPYC).", "r²SCAN relaxation, 2 runs (68 atoms): 56 s (40 k-points, 2 steps) and 69 s (12 k-points, 10 steps) on 16 vCPUs.", "PBE0 relaxation (68 atoms, 6 k-points, 9 steps): 3.0 min on 32 vCPUs (AMD EPYC).", "r²SCAN single point with band energies, 2 runs (68 atoms, 12 k-points): 28 s (bands at 25 k-points) and 55 s (bands at 49 k-points) on 16 vCPUs.", "PBE0 single point (68 atoms, 6 k-points): 53 s on 32 vCPUs (AMD EPYC).", "Together these used 3.4 vCPU-hours."]}}